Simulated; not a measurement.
{"formula": "Ag2SnTeSe2", "space_group": "Cmc2_1", "property": "point defect", "of": {"defect": "F on Te's site"}, "method": {"name": "r²SCAN+rVV10 supercell at one k-point, searched from several starting structures in PBEsol, corrected for its size, and set against HSE06's band edges", "program": "VASP 6.6.1, with our DFT code for the band edges and the permittivity, and pydefect 0.10.1 for the correction"}, "notes": ["Charges from +1 to −1 were calculated, in a supercell of 48 atoms whose images lie 10.5 Å apart. There, at one mean-value k-point, away from Γ, VASP relaxed twelve defect structures with PBEsol, and then, with r²SCAN+rVV10, the best at each charge that the defect held. A relaxation stops, often at its first step in the second functional, once it is predicted to gain under 4 meV more in the first or 8 meV in the second, and that gain is counted. One that runs out of steps may have up to 50 meV left. The size correction (after Kumagai and Oba) uses a static permittivity of 10.7 to 12.9 by axis, from our DFT code's perturbation theory with r²SCAN. That functional gives this crystal a direct gap of only 0.27 eV, so the permittivity is a rough one, from a coarse k-mesh that avoids the points of high symmetry.", "Only the nearest neighbours are listed, so longer bonds may be left out.", "The remaining notes are on the crystal's structure and ground state.", "The ground state's two gaps alone don't show whether spin–orbit coupling has inverted the bands.", "r²SCAN+rVV10 puts Cu's and Ag's filled d levels too high, so such a compound's gap is typically 0.6 to 1.1 eV too narrow, and can close."], "caution": "Some of these results are doubtful; see the notes after them.", "structure": {"cell": {"a": 12.781, "b": 7.557, "c": 7.246}, "sites": [["Ag", "8b", 0.1724, 0.1549, 0], ["Sn", "4a", 0, 0.3161, 0.4534], ["Te", "4a", 0, 0.3271, 0.8446], ["Se", "8b", 0.1682, 0.1672, 0.3611]], "relaxed_in": "r²SCAN+rVV10", "starting_structure": "a calculated one from the Alexandria database"}, "values": {"host_band_gap_eV": 0.75, "stable_charges": [1, -1], "transition_levels": [{"charges": "+1/-1", "above_valence_band_eV": 0.24, "below_conduction_band_eV": 0.5}], "formation_energy_with_fermi_level_at_valence_band_top_eV": {"+1": 1.32, "-1": 1.8}, "formation_energy_with_fermi_level_in_mid_gap_eV": 1.43, "growth_for_these_energies": {"favours_the_defect": "most", "chemical_potentials_from_elements_at_0_K_eV": {"F": -3.24, "Te": -0.05}, "in_equilibrium_with": ["the phases into which the crystal would decompose, in its place", "solid Ag₂Te from the Materials Project", "solid SnSe₂ from the Materials Project", "solid Sn₃F₈ from the Materials Project", "solid AgSnSe₂ from the Materials Project", "solid Ag₈SnSe₆ from the Materials Project"]}}, "ground_state": {"method": "r²SCAN+rVV10", "program": "our DFT code", "energy_above_hull_meV_per_atom": 61, "magnetic_order": "none"}, "notes_on_the_results": {"notes": ["Aligned by the mean electrostatic potential, HSE06's valence-band top lies 0.31 eV below r²SCAN+rVV10's, and its conduction-band bottom 0.21 eV above r²SCAN+rVV10's, whose gap is 0.22 eV with the supercell's settings. These values leave out spin–orbit coupling, which narrows the ground state's gap by 0.09 eV. Unless it is said below, a deep level stays put while those edges move, so its depth changes by that edge's shift.", "The level (+1/−1) takes more than one electron at once (negative U), and there the charge 0 lies 0.17 eV higher by a hydrogen-like estimate.", "At a charge of +1, it has 1 Sn at 1.96 Å, where Te had 2 Ag at 2.80 Å and 2 Sn at 2.81 to 2.84 Å (of which 2 Ag are now 3.61 to 3.64 Å away and 1 Sn is now 4.20 Å away), and lies 1.0 Å off the site, and one Sn atom has moved 0.9 Å away from the defect's site. At a charge of −1, it has 1 Sn at 1.98 Å, where Te had 2 Ag at 2.80 Å and 2 Sn at 2.81 to 2.84 Å (of which 2 Ag are now 3.44 to 3.51 Å away and 1 Sn is now 3.16 Å away), and lies 1.1 Å off the site.", "These energies put the crystal 61 meV per atom above its competing phases of other formulas, so it is taken as level with them, which narrows the chemical potentials' range or fixes them.", "F₂ is taken as no richer than at 1000 K and 1 bar, and all else is at 0 K. No growth is in equilibrium with so unstable a crystal. Its own atoms' chemical potentials are on average 0.06 eV higher than those that are used, and one element's may be many times that, which would shift the formation energies, but not the levels."], "on_the_method": {"known_error": "Twenty donors' levels were 0.15 eV from measured ones on average, but the seven deeper than 0.1 eV were 0.4 off and the worst 1.4; formation energies were 0.5 eV off for Schottky and Frenkel pairs, nearly all in halides, and a like calculation of neutral oxygen vacancies was 0.8 eV off."}}, "run_times": {"this_property": ["Our DFT code, r²SCAN single point, 2 runs (12 atoms): 8 s (36 k-points) and 26 s (5×5×5 k-mesh) on 4 vCPUs.", "Our DFT code, r²SCAN single point with band energies, 3 runs (12 atoms, 72 k-points): from 17 s (bands at 4 k-points) to 1.8 min (bands at 76 k-points) on 4 vCPUs (Intel Xeon), summing to 2.4 min.", "Our DFT code, HSE06 single point with band energies, 2 runs (12 atoms, 60 k-points): 3.6 min (bands at 2 k-points) and 4.6 min (bands at 5 k-points) on 16 vCPUs (AMD EPYC).", "Our DFT code, HSE06 single point (12 atoms, 60 k-points): 3.1 min on 16 vCPUs (AMD EPYC).", "Our DFT code, r²SCAN single point with band energies (12 atoms, 64 k-points, bands at 4 k-points): 22 s on 4 vCPUs (AMD EPYC).", "Our DFT code, r²SCAN DFPT permittivity and Born charges with their ground state (12 atoms, 3×3×3 k-mesh): 4.0 min on 16 vCPUs (AMD EPYC).", "Our DFT code, r²SCAN DFPT Γ-point phonons with their ground state (12 atoms, 3×3×3 k-mesh): 17 min on 16 vCPUs (AMD EPYC).", "pydefect, finite-size charge corrections, 10 runs: 2 to 3 s each on 4 vCPUs (AMD EPYC), summing to 21 s.", "Its runs, timed or not, include those on the perfect crystal, and any on an element, but not those behind its hull of competing phases."]}}